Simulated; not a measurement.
{"film": "amorphous HfAl₂O₅", "guest": "Nb", "charge": "+3", "method": "Plane-wave PAW DFT in our DFT code, at Γ, in fixed periodic cells with one added atom of the guest. Many starts were proposed by a learned potential, and r²SCAN found every structure here, with a cutoff of 330 eV, coarse grids and a held total spin. Energies are single points at those structures, with a free spin and the program's search for lower electronic states, in r²SCAN, r²SCAN+rVV10 and PBEsol at 570 eV, and in HSE06 and DD-PBE0 at 510 eV. (The cutoffs are smooth, and the program's warnings quote their upper ends, 10% higher.) Another method may prefer another site, spin or path than r²SCAN's. DD-PBE0 is PBE0 with 1/ε∞ of exact exchange, here 0.3. A full shell with a wide gap was tested for a magnetic state only in r²SCAN. There is no spin–orbit coupling, and no thermal or zero-point term. A cell's highest filled and lowest empty Kohn–Sham levels are given where they lie at the guest, shifted for its images, which can put them outside the gap.", "cells": "The film is modelled by 6 periodic cells, with no surface, which were chosen from 8 for a low energy and a wide gap. First the learned potential PET-MAD-S 1.6 quenched them from the melt at a median rate of about 70 K/ps, with springs to keep hot anions from pairing. r²SCAN, in an earlier build of our DFT code, then aged each by keeping whichever of over 100 local disturbances lowered it, and r²SCAN+rVV10 relaxed it to zero stress. This record uses 2 of them.", "check_against_measurements": "This film and charge haven't been checked. In the method's main check, which it missed, singly charged ions' barriers in SiO₂ and As₂Se₃ were about a quarter too low. Six looser comparisons were from 56% too low to 31% too high, and four disputed or doubtful measurements were missed by factors of 2 to 9.", "known_errors": "Cells' barriers scatter by a median 21% of their mean. A missed chain leaves a barrier too high, and a missed site too low. Searched twice as hard from another seed, 11 barriers under 2.8 eV moved by a mean of 7% (37% at worst). Higher ones are usually too high: 11 moved by a mean of 12% (39% at worst), mostly downwards. The RPA, at r²SCAN's structures, differed from 113 full shells' barriers by a mean of 4%, and VASP's r²SCAN from 14 barriers by 1%. In cells four times as large, 9 barriers at charge +1 moved by a mean of 1.4%, and 3 other saddles weren't found again. Real films have rarer and deeper traps, and other defects, than a few small cells do.", "film_alone": {"atoms_in_a_cell": {"Al": 28, "Hf": 14, "O": 70}, "density_g_per_cm3": 5.83, "r²SCAN_permittivity_at_Γ_as_a_median_of_three_cells": {"static": 13.56, "optical": 3.38}, "gap_at_Γ_eV": {"r²SCAN": 4.77, "r²SCAN+rVV10": 4.72, "PBEsol": 4.12, "HSE06": 5.89, "DD-PBE0": 7.15}}, "definitions": "A cell's barrier is the highest top on the lowest chain of hops found that takes the guest from its lowest site to a site at least 10 Å away, and counts from the lowest site. The search, in r²SCAN, pulled the guest from the low sites in many directions, ran elastic bands between some of them, converged the saddles that mattered, and relaxed to both sides of each. The other methods were run only at the first site and r²SCAN's one or two highest tops, so they can miss their own highest. It's that atom's own barrier, with no field and no other defect. The charge is the whole cell's, and the barrier has no correction for its images. The film's strain energy is that of its atoms as they stand, with the guest taken away, over the untouched film. Its lasting change compares the last site with the first, each emptied and relaxed. Two of the film's atoms count as bonded up to 0.33 Å over their covalent radii's sum, unless both are Si, Ge, B or P and they share two or more N, O or C neighbours. A bond is listed as broken or made only if their distance also changes by over 0.5 Å, and a metal's contacts with metals, Si or Ge aren't listed.", "this_charge's_mean_energy_over_the_stablest_at_mid-gap_eV": {"r²SCAN": 0.44, "HSE06": 0.77}, "methods_spread_percent_of_r²SCAN's": 6, "methods_agree_on_the_cells'_order": true, "rates": {"about": "log₁₀ of the rate a second of such a move, from each method's mean barrier, with an assumed prefactor of 10¹³ a second, no field, and the film and the charge unchanged. An error of 0.2 eV is 1.5 powers of ten at 400 °C.", "100 °C": {"r²SCAN": -38.2, "r²SCAN+rVV10": -38.5, "PBEsol": -35.9, "HSE06": -38.5, "DD-PBE0": -39.1, "r²SCAN's_slowest_and_fastest_cells": [-38.8, -37.5]}, "400 °C": {"r²SCAN": -15.4, "r²SCAN+rVV10": -15.5, "PBEsol": -14.1, "HSE06": -15.5, "DD-PBE0": -15.9, "r²SCAN's_slowest_and_fastest_cells": [-15.7, -15.0]}}, "by_cell": {"cell 1": {"search": "6 paths that a learned potential proposed, 309 pulls and 15 bands met 248 sites and 23 converged saddles, in 17,853 force calls, of which the last 2,491 gained little or nothing.", "r²SCAN": {"lowest_site": {"film's_bonds_changed": {"broken": {"Al–O": 16, "Hf–O": 5}, "made": {"Al–O": 11, "Hf–O": 6}}, "neighbours_Å": "O 2.00, O 2.08, O 2.08, O 2.15, O 2.27, O 2.53", "guest's_Bader_charge_e": 2.07, "cell's_moment_μB": 2.0, "guest's_Hirshfeld_moment_μB": 1.36, "highest_filled_level": {"over_the_film's_valence_edge_eV": 2.04, "share_on_the_guest": 0.58}, "lowest_empty_level": {"over_the_film's_valence_edge_eV": 3.26, "share_on_the_guest": 0.53}, "film's_strain_energy_eV": 4.19, "atoms_within_3.6_Å_of_the_guest_xyz": "O 0.83 -1.47 1.08; O -0.95 -0.41 -1.80; O -0.30 1.38 1.52; O 0.80 1.84 -0.77; O -1.73 -1.33 0.62; O 2.48 -0.08 -0.50; Al -0.60 -2.42 1.53; Al -0.08 3.05 0.18; Al -2.13 -1.83 -1.29; O -0.54 -2.81 -1.29; Hf 2.76 -0.68 1.43; Al 2.63 1.76 -0.49; O 2.66 1.47 1.38; Hf -2.33 1.11 -2.20; Hf 0.32 -1.64 -2.95; O 1.66 -0.06 -3.16; O -1.83 2.88 -1.11"}, "highest_top": {"distance_from_the_lowest_site_Å": 3.7, "film's_bonds_changed_since_then": {"broken": {"Al–O": 11, "Hf–O": 5}, "made": {"Al–O": 9, "Hf–O": 5}}, "neighbours_Å": "O 1.80, O 1.92, O 2.06, O 2.12", "guest's_Bader_charge_e": 2.01, "cell's_moment_μB": 2.0, "guest's_Hirshfeld_moment_μB": 1.29, "highest_filled_level": {"over_the_film's_valence_edge_eV": 1.89, "share_on_the_guest": 0.48}, "lowest_empty_level": {"over_the_film's_valence_edge_eV": 3.42, "share_on_the_guest": 0.47}, "film's_strain_energy_eV": 7.22, "atoms_within_3.6_Å_of_the_guest_xyz": "O 1.51 0.62 0.76; O -1.55 1.11 -0.22; O 0.92 -1.61 -0.89; O -1.36 -1.35 0.91; Al -2.77 -0.02 0.50; Al 0.83 -1.00 -2.64; Al 1.96 -2.12 0.62; Hf 1.33 2.72 0.16; O 1.12 -1.82 2.16; O -0.06 2.62 1.58; O -0.03 0.50 -3.04; Al -0.57 -1.63 2.66; O -1.35 -2.29 -1.90; Al -0.18 -3.26 -0.80; O 0.45 2.99 -1.72; O -0.59 -0.04 3.44; Al 3.19 0.54 1.38; O -2.64 0.06 -2.39"}, "hops": [{"top_eV": 1.6, "top_is": "the highest point of a pull or a band, as no saddle converged", "neighbours_at_the_top_Å": "O 2.03, O 2.11, O 2.15, O 2.18, O 2.58, O 2.77", "next_site_eV": 0.3, "neighbours_there_Å": "O 1.99, O 2.01, O 2.09, O 2.10, O 2.49, O 2.65", "guest_moves_Å": 0.5, "film's_largest_move_Å": 1.3, "lesser_sites_passed": 1}, {"top_eV": 3.49, "top_is": "the highest point of a pull or a band, as no saddle converged", "neighbours_at_the_top_Å": "O 2.00, O 2.04, O 2.08, O 2.16, O 2.32, O 2.56, O 2.89", "next_site_eV": 0.49, "neighbours_there_Å": "O 2.03, O 2.06, O 2.12, O 2.16, O 2.25, O 2.27, O 2.69", "guest_moves_Å": 3.9, "film's_largest_move_Å": 2.8, "lesser_sites_passed": 2}, {"top_eV": 3.83, "neighbours_at_the_top_Å": "O 1.80, O 1.92, O 2.06, O 2.12", "next_site_eV": 1.32, "neighbours_there_Å": "O 2.10, O 2.12, O 2.12, O 2.13, O 2.24, O 2.25, O 2.41, Al 2.60", "guest_moves_Å": 4.5, "film's_largest_move_Å": 0.8, "lesser_sites_passed": 2}, {"top_eV": 3.68, "neighbours_at_the_top_Å": "O 1.98, O 2.08, O 2.17, O 2.27, O 2.44, O 2.45, Al 2.52, O 2.54, O 2.87", "next_site_eV": 1.53, "neighbours_there_Å": "O 2.09, O 2.12, O 2.12, O 2.17, O 2.24, O 2.39, O 2.40", "guest_moves_Å": 3.2, "film's_largest_move_Å": 1.4, "lesser_sites_passed": 2}, {"top_eV": 3.22, "neighbours_at_the_top_Å": "O 1.93, O 2.00, O 2.12, O 2.25, O 2.35, O 2.64", "next_site_eV": 0.21, "neighbours_there_Å": "O 2.13, O 2.19, O 2.21, O 2.29, O 2.32, O 2.36, O 2.40", "guest_moves_Å": 4.7, "film's_largest_move_Å": 1.0, "lesser_sites_passed": 5}, {"top_eV": 3.6, "neighbours_at_the_top_Å": "O 1.99, O 2.06, O 2.09, O 2.18, O 2.25, Al 2.54, O 2.85", "next_site_eV": 3.12, "neighbours_there_Å": "O 2.00, O 2.10, O 2.13, O 2.15, O 2.21, O 2.24, Al 2.55", "guest_moves_Å": 2.3, "film's_largest_move_Å": 1.1}], "film's_bonds_changed_at_the_end": {"broken": {"Al–O": 12, "Hf–O": 3}, "made": {"Al–O": 11, "Hf–O": 3}}, "lasting_change_in_the_film_eV": 0.1}}, "cell 2": {"search": "5 paths that a learned potential proposed, 391 pulls and 11 bands met 198 sites and 32 converged saddles, in 18,123 force calls, of which the last 4,907 gained little or nothing.", "r²SCAN": {"first_site": {"film's_bonds_changed": {"broken": {"Al–O": 8, "Hf–O": 3}, "made": {"Al–O": 7, "Hf–O": 3}}, "neighbours_Å": "O 1.95, O 1.97, O 2.04, O 2.20, O 2.21", "guest's_Bader_charge_e": 2.04, "cell's_moment_μB": 2.0, "guest's_Hirshfeld_moment_μB": 1.3, "highest_filled_level": {"over_the_film's_valence_edge_eV": 2.18, "share_on_the_guest": 0.61}, "lowest_empty_level": {"over_the_film's_valence_edge_eV": 3.3, "share_on_the_guest": 0.46}, "film's_strain_energy_eV": 6.04, "atoms_within_3.6_Å_of_the_guest_xyz": "O 0.35 1.51 -1.18; O 0.82 0.83 1.59; O -1.46 -1.40 -0.26; O 1.29 -1.78 0.12; O -1.44 1.62 0.45; Hf 2.28 -1.07 -1.57; Al -2.77 -0.87 0.82; O -1.89 -0.41 2.35; Al -0.63 2.98 -0.51; O 0.36 -2.30 -2.15; Al 2.54 1.19 1.50; Hf -0.94 1.54 2.62; Al -1.46 -2.13 -2.00; O 1.65 0.15 -3.11; O -2.12 -0.70 -2.81; Al 0.74 -3.48 -0.55"}, "highest_top": {"distance_from_the_lowest_site_Å": 10.2, "film's_bonds_changed_since_then": {"broken": {"Al–O": 6, "Hf–O": 3}, "made": {"Al–O": 4, "Hf–O": 1}}, "neighbours_Å": "O 1.97, O 2.01, O 2.06, O 2.06, O 2.27", "guest's_Bader_charge_e": 1.98, "cell's_moment_μB": 2.0, "guest's_Hirshfeld_moment_μB": 1.33, "highest_filled_level": {"over_the_film's_valence_edge_eV": 1.72, "share_on_the_guest": 0.61}, "lowest_empty_level": {"over_the_film's_valence_edge_eV": 3.15, "share_on_the_guest": 0.58}, "film's_strain_energy_eV": 7.43, "atoms_within_3.6_Å_of_the_guest_xyz": "O 0.93 1.69 0.40; O 0.73 -0.89 -1.65; O -0.62 -0.08 1.96; O -1.92 -0.74 -0.14; O -0.70 1.31 -1.72; Al -2.30 0.29 1.37; O -2.32 1.89 0.45; Al -0.54 -2.22 -2.01; Hf 2.12 1.00 1.96; Al 0.32 0.40 -3.04; O 0.04 -3.19 -0.35; Al -2.50 1.52 -1.35; Hf 0.83 2.87 -1.30; Al 1.57 -3.02 0.47; O 1.81 1.53 -2.59; O 1.20 -2.59 2.13"}, "hops": [{"top_eV": 1.81, "neighbours_at_the_top_Å": "O 1.99, O 2.02, O 2.03, O 2.28, O 2.69, O 2.81", "next_site_eV": 0.91, "neighbours_there_Å": "O 2.00, O 2.04, O 2.12, O 2.14, O 2.35", "guest_moves_Å": 1.8, "film's_largest_move_Å": 0.8}, {"top_eV": 1.84, "top_is": "the highest point of a pull or a band, as no saddle converged", "neighbours_at_the_top_Å": "O 2.07, O 2.17, O 2.20, O 2.34, O 2.45, O 2.52, O 2.88", "next_site_eV": 0.49, "neighbours_there_Å": "O 2.02, O 2.18, O 2.21, O 2.27, O 2.29, O 2.40, O 2.76", "guest_moves_Å": 1.4, "film's_largest_move_Å": 0.9}, {"top_eV": 3.57, "neighbours_at_the_top_Å": "O 1.95, O 1.98, O 2.03, O 2.06", "next_site_eV": 1.16, "neighbours_there_Å": "O 2.07, O 2.14, O 2.16, O 2.17, O 2.27, O 2.31", "guest_moves_Å": 5.4, "film's_largest_move_Å": 1.3, "lesser_sites_passed": 3}, {"top_eV": 3.0, "top_is": "the highest point of a pull or a band, as no saddle converged", "neighbours_at_the_top_Å": "O 1.99, O 2.08, O 2.11, O 2.21, O 2.21, O 2.47", "next_site_eV": 2.03, "neighbours_there_Å": "O 1.95, O 2.16, O 2.20, O 2.26, O 2.27, O 2.28, O 2.44", "guest_moves_Å": 2.5, "film's_largest_move_Å": 0.8, "lesser_sites_passed": 1}, {"top_eV": 3.38, "top_is": "the highest point of a pull or a band, as no saddle converged", "neighbours_at_the_top_Å": "O 1.96, O 2.03, O 2.13, O 2.16, O 2.18, Hf 2.77", "next_site_eV": 1.23, "neighbours_there_Å": "O 1.95, O 2.14, O 2.23, O 2.23, O 2.25, O 2.28, O 2.38", "guest_moves_Å": 0.1, "film's_largest_move_Å": 1.0}, {"top_eV": 3.74, "neighbours_at_the_top_Å": "O 1.97, O 2.01, O 2.06, O 2.06, O 2.27", "next_site_eV": 2.79, "neighbours_there_Å": "O 2.00, O 2.00, O 2.04, O 2.09, O 2.26, O 2.85", "guest_moves_Å": 2.7, "film's_largest_move_Å": 1.9, "lesser_sites_passed": 4}], "film's_bonds_changed_at_the_end": {"broken": {"Al–O": 6, "Hf–O": 3}, "made": {"Al–O": 5, "Hf–O": 1}}, "lasting_change_in_the_film_eV": 0.37}}}, "doubts": ["Some of these results are doubtful; see the notes after them."], "notes_on_the_results": {"doubts": ["At the lowest site in cell 2, the state in PBEsol has a moment of about 0 μB, but the structure was found with 2.", "In the single step over the highest top in cell 2, one of the film's atoms moves 1.3 Å, and the guest only 0.2 Å. That may be what frees the guest, or a lower chain may avoid it."]}, "run_times": ["further relaxations at one charge, in r²SCAN at the searches' cutoff, in our DFT code, 2 runs (113 atoms): 120 to 158 s each on one H100.", "a stretch of the search for hops, in r²SCAN at the searches' cutoff, in our DFT code, 4 runs (113 atoms): 789 to 3,081 s each on one H100.", "searches for saddles and their ends with a learned potential, and not DFT, 4 runs (113 atoms): 658 to 869 s each on one shared H100.", "saddles from proposed paths, in r²SCAN at the searches' cutoff, in our DFT code, 2 runs (113 atoms): 337 to 430 s each on one H100.", "bands that could complete a lower chain, in r²SCAN at the searches' cutoff, in our DFT code, 2 runs (113 atoms): 26 to 59 s each on one H100.", "single points in r²SCAN, with the search for lower states, in our DFT code, 8 runs (112 to 113 atoms): 188 to 958 s each on 8 vCPUs (AMD EPYC 9755).", "single points in r²SCAN, then r²SCAN+rVV10, then PBEsol, with the search for lower states, in our DFT code, 6 runs (113 atoms): 363 to 775 s each on 8 vCPUs (AMD EPYC 9755).", "single points in HSE06, then DD-PBE0, with the search for lower states, in our DFT code, 6 runs (113 atoms): 40 to 67 s each on one H100.", "relaxations of the film with the guest taken out, in r²SCAN at the searches' cutoff, in our DFT code, 2 runs (112 atoms): 325 to 518 s each on 4 vCPUs (AMD EPYC 9755)."]}